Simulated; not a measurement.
{"formula": "TlMnPuSe3", "space_group": "Cmcm", "property": "refractive index and optical absorption", "method": {"name": "r²SCAN+rVV10 by independent particles, moved to HSE06's gap, without excitons, local fields, phonons or spin–orbit coupling", "program": "dft", "known_error": "We have no test on magnets, and in our tests on 54 other crystals with direct gaps over 1.2 eV, it missed the refractive index measured below the gap by 3% on average."}, "notes": ["Spin–orbit coupling, which is left out, splits a partly filled f shell, and may change the gap and this spectrum markedly.", "The onsets share the error of HSE06's gap. We have no test on such magnets, and in our tests on four magnetic dioxides of actinides HSE06 missed the measured gap by 0.3 eV on average.", "The remaining notes are on the crystal's structure and ground state.", "A partly filled 5f shell has several states in r²SCAN, and a calculation can end in one that is up to 0.1 eV per atom above the lowest, with another gap and another ranking of the magnetic orders.", "r²SCAN puts the filled 5f levels of plutonium too high and the empty ones too low, so the real gap may be much wider than r²SCAN's.", "With spin–orbit coupling a gap in r²SCAN+rVV10 is usually too narrow, so it needn't be nearer the real one than the gap without.", "r²SCAN+rVV10 can choose the wrong magnetic order, or give one to a crystal that really has none."], "caution": "Some of these results are doubtful; see the notes after them.", "structure": {"cell": {"a": 4.234, "b": 14.047, "c": 11.249}, "sites": [["Tl", "4c", 0, 0.2511, 0.25], ["Mn", "4c", 0, 0.5398, 0.25], ["Pu", "4a", 0, 0, 0], ["Se", "4c", 0, 0.9369, 0.25], ["Se", "8f", 0, 0.3663, 0.5631]], "relaxed_in": "r²SCAN+rVV10", "starting_structure": "a calculated one from the Alexandria database"}, "values": {"refractive_index_at_long_wavelengths": 2.51, "electronic_permittivity": 6.31, "refractive_index_at_589_nm": 2.68, "refractive_index_at_589_nm_by_polarisation": {"along a": 2.74, "along b": 2.55, "along c": 2.74}, "birefringence_at_long_wavelengths": 0.153, "birefringence_at_589_nm": 0.194, "abbe_number": null, "onset_of_direct_absorption_at_1_per_μm_eV": 2.52, "onset_above_band_gap_eV": 0.15, "onset_of_direct_absorption_at_10_per_μm_eV": 3.49, "direct_absorption_at_589_nm_per_μm": 0, "efficiency_of_an_ideal_solar_cell_0.5_μm_thick_by_direct_absorption_percent": 9.9}, "ground_state": {"method": "r²SCAN+rVV10", "program": "dft", "energy_above_hull_meV_per_atom": 34, "magnetic_order": "antiferromagnetic"}, "notes_on_the_results": {"notes": ["Every transition is moved up by 1.73 eV, which makes the least direct gap 2.50 eV, as in HSE06. The band gap in HSE06 is 2.37 eV, and without phonons nothing is absorbed between the two.", "The transition across r²SCAN+rVV10's least direct gap is forbidden or nearly so: its Kane energy 2|p|²/m is under 0.01 eV. The first transition at that point whose mean Kane energy is 1 eV or more lies 2.17 eV higher.", "Some polarisation reaches 1 per μm at 2.51 eV, and at 2.75 eV all of them do, a spread of 0.24 eV. By axis, it is first reached at 2.59 eV along a, 2.74 eV along b and 2.51 eV along c. In between, the strongest absorption falls back to 1.0 per μm, at 2.70 eV.", "Up to 10 eV, the mean ε₂, smoothed by 0.1 eV, has a peak of 9.4 at 5.8 eV.", "The mean index rises by 0.2418 from 656 to 486 nm, for an Abbe number of 6.9, which doesn't count, since the crystal absorbs at or near those wavelengths.", "Sunlight (AM1.5G) offers 7.9 mA/cm² above the band gap of 2.37 eV, of which a film 500 nm thick on a mirror, with no reflection at its front, absorbs 5.2 by direct transitions. With only the radiative loss of a perfect absorber with that gap, a film's efficiency would be 9.9%. That is as uncertain as the absorption near the edge.", "The shift exceeds the gap that it corrects, so the strength of the absorption near the edge is uncertain. Where that absorption is strong, the index is uncertain too, even at long wavelengths. In a magnet one shift for all transitions is crude, and those within an ion's own shell, which colour many such crystals, are missing. Its magnetic order, with its orbitals, has less symmetry than the given structure, and so adds to any difference between polarisations. Domains, or warmth, would average that part out. With Tl and Pu, spin–orbit coupling could lower the edge by anything from almost nothing to about 1.2 eV, and no value from this spectrum is corrected for that. If p, d or f levels of Tl and Pu form a band edge, spin–orbit coupling mixes them, which can brighten a weak or forbidden transition, though not one that parity forbids, and can shrink the spread between polarisations. r²SCAN+rVV10 misplaces the f levels of Pu, so the transitions from or to them are unreliable.", "The order of its spins splits polarisations that the given structure makes alike, so the spread of the onsets is unsure, and the birefringence may owe something to that order.", "The remaining notes are on the crystal's structure and ground state.", "The ground state's moments on plutonium are the spins alone, without the orbital moments that spin–orbit coupling brings. The real moments on plutonium, and their order, may be quite different, or they may vanish.", "In its magnetic order, a distortion shifts atoms by up to 0.01 Å, which is averaged out in the structure that is given.", "The ground state's band edges weren't searched for again with spin–orbit coupling, so its gap with that may be too wide."]}, "run_times": {"this_property": ["HSE06 single point with band energies, 2 runs (24 atoms, 12 k-points, bands at 7 k-points, spin-polarised): 44 to 76 min each on 32 vCPUs (Intel Xeon).", "PBEsol+U single point, 2 runs (24 atoms, 4 k-points, spin-polarised): 42 s to 9.1 min each on 4 vCPUs (Intel Xeon).", "PBEsol+U search for the lowest filling of the orbitals (24 atoms, 4 k-points, spin-polarised, light settings): 15 min on 4 vCPUs (Intel Xeon).", "r²SCAN+rVV10 single point with independent-particle optics, with its SCF unconverged (24 atoms, 60 k-points, 187 empty bands, spin-polarised): 7.4 min on 16 vCPUs (Intel Xeon).", "r²SCAN+rVV10 single point with independent-particle optics (24 atoms, 60 k-points, 187 empty bands, k·p interpolation between the k-points, spin-polarised): 67 min on 32 vCPUs (Intel Xeon).", "r²SCAN+rVV10 single point with independent-particle optics (24 atoms, 60 k-points, 1 k-point for the optics, 105 empty bands, spin-polarised): 24 min on 16 vCPUs (Intel Xeon).", "Together these used 110 vCPU-hours."]}}